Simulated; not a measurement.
{"series": "Guests as interstitials at the (114)[1-10] symmetric tilt boundary of MoSi2 (C11b)", "what_changes": "the guest", "about": "These values are gathered from the members' own records, and the series may have further members that aren't given here. A pair of members is compared in the methods that have both. The methods disagree on it if two put it in opposite orders, each by more than any stated margin, and it's otherwise too close to tell if one is within that margin. Signs are counted likewise. A percentage is null where the mean size is within the margin. Agreement between methods doesn't show that they're right.", "quantities": [{"quantity": "segregation energy, in eV: the guest's lowest form at the boundary less its lowest in the bulk, so negative where it's bound", "methods_and_checks": ["r²SCAN relaxations, from a learned potential's search, with the other methods as single points on those structures, scaled to their own lattices. They're at 0 K, with one guest in a small periodic cell. A guest is kept to its named sort of site, in the bulk too, though it may prefer another. In our tests on 6 cases in conducting compounds, twice the area moved the lowest segregation energy by 0.03 eV on average (3% of the mean size, and at most 0.05 eV), and the change in the work of separation by 0.02 eV on average (2% of the mean size, and at most 0.03 eV). Harder searches on other potentials found a form over 0.05 eV lower, in the bulk or at the boundary, in 1 of 20 random cases, and on the faces in 1 of 20. The wider cells were of NiAl, RuAl and TiN, the searches were in those, ZrN and TaN, and neither had a silicide or an antisite. An added guest in a conducting compound has many forms. The perfect crystal's energy, from which a segregation energy counts, is corrected to a cell of 432 sites, by a method's own change there, or else by that of r²SCAN (or RPBE, for RPBE+D4). In MoSi2 and WSi2 a defect's energy can converge slowly with the cell's size. So a weak binding's sign may differ at a lower coverage. Too few measurements could be compared to pass or fail our segregation energies in conducting compounds. Against the only one, a loosely measured free energy in NiAl, r²SCAN bound the guest too strongly, by 438% of the measured size."], "members": [{"member": "H as an interstitial", "r²SCAN": -0.84, "PBEsol": -0.85, "RPBE": -0.8}, {"member": "B as an interstitial", "r²SCAN": -1.37, "PBEsol": -1.47, "RPBE": -1.38}, {"member": "N as an interstitial", "r²SCAN": -2.59, "PBEsol": -2.23, "RPBE": -2.24}, {"member": "O as an interstitial", "r²SCAN": -2.78, "PBEsol": -2.48, "RPBE": -2.51}, {"member": "F as an interstitial", "r²SCAN": -3.26, "PBEsol": -3.25, "RPBE": -3.2}], "agreement": {"margin": 0.05, "all methods": {"on_each_member's_sign": {"agree": 5, "disagree": 0}, "on_each_pair's_order": {"agree": 10, "disagree": 0}}, "PBEsol against r²SCAN": {"on_each_member's_sign": {"agree": 5, "disagree": 0}, "on_each_pair's_order": {"agree": 10, "disagree": 0}, "mean_difference": 0.112, "mean_absolute_difference_as_percent_of_the_mean_size": 7.2, "mean_absolute_difference_in_changes_between_members_as_percent_of_their_mean_size": 19.7}, "RPBE against r²SCAN": {"on_each_member's_sign": {"agree": 5, "disagree": 0}, "on_each_pair's_order": {"agree": 10, "disagree": 0}, "mean_difference": 0.142, "mean_absolute_difference_as_percent_of_the_mean_size": 6.7, "mean_absolute_difference_in_changes_between_members_as_percent_of_their_mean_size": 15.2}}}, {"quantity": "change in the ideal work of separation, in eV for each guest, when the boundary is parted into two free faces, with the guest in its lowest form on or just under either face", "methods_and_checks": ["r²SCAN relaxations, from a learned potential's search, with the other methods as single points on those structures, scaled to their own lattices. They're at 0 K, with one guest in a small periodic cell. A guest is kept to its named sort of site, in the bulk too, though it may prefer another. In our tests on 6 cases in conducting compounds, twice the area moved the lowest segregation energy by 0.03 eV on average (3% of the mean size, and at most 0.05 eV), and the change in the work of separation by 0.02 eV on average (2% of the mean size, and at most 0.03 eV). Harder searches on other potentials found a form over 0.05 eV lower, in the bulk or at the boundary, in 1 of 20 random cases, and on the faces in 1 of 20. The wider cells were of NiAl, RuAl and TiN, the searches were in those, ZrN and TaN, and neither had a silicide or an antisite. An added guest in a conducting compound has many forms. Too few measurements could be compared to pass or fail our changes to cohesion in conducting compounds. r²SCAN had the right sign for 0 of 2 guests that mechanical tests find to strengthen NiAl's boundaries, or for 2 of 2 with the guest left where the cut finds it. No other compound was checked."], "members": [{"member": "H as an interstitial", "note": "Relaxed again without the guest, the host of the lowest form on the faces ends in another form, 0.26 eV below the clean parted cell in r²SCAN. The guest's energies there count from that host. If it takes that form only once the guest has gone, they're too high by as much. In r²SCAN, on the faces, the cell without the guest is magnetic, which may be an artefact. So its faces are metastable, and the value of a guest that disturbs them is unsure by up to about 0.4 eV.", "r²SCAN": -0.93, "PBEsol": -0.73, "RPBE": -0.83}, {"member": "B as an interstitial", "note": "In r²SCAN, on the faces, the cell without the guest is magnetic, which may be an artefact. So its faces are metastable, and the value of a guest that disturbs them is unsure by up to about 0.4 eV.", "r²SCAN": -0.86, "PBEsol": -0.57, "RPBE": -0.69}, {"member": "N as an interstitial", "note": "In r²SCAN, on the faces, the cell without the guest is magnetic, which may be an artefact. So its faces are metastable, and the value of a guest that disturbs them is unsure by up to about 0.4 eV.", "r²SCAN": -1.86, "PBEsol": -1.88, "RPBE": -1.8}, {"member": "O as an interstitial", "note": "In r²SCAN, on the faces, the cell without the guest is magnetic, which may be an artefact. So its faces are metastable, and the value of a guest that disturbs them is unsure by up to about 0.4 eV.", "r²SCAN": -2.24, "PBEsol": -2.14, "RPBE": -2.33}, {"member": "F as an interstitial", "note": "In a form that counts on the faces, the pushed Si atom lies 5.1 Å from the guest. So they're nearly two separate defects, which may gain more by parting further than was allowed. In r²SCAN, on the faces, the cell without the guest is magnetic, which may be an artefact. So its faces are metastable, and the value of a guest that disturbs them is unsure by up to about 0.4 eV.", "r²SCAN": -3.75, "PBEsol": -3.75, "RPBE": -3.87}], "agreement": {"margin": 0.05, "all methods": {"on_each_member's_sign": {"agree": 5, "disagree": 0}, "on_each_pair's_order": {"agree": 10, "disagree": 0}}, "PBEsol against r²SCAN": {"on_each_member's_sign": {"agree": 5, "disagree": 0}, "on_each_pair's_order": {"agree": 10, "disagree": 0}, "mean_difference": 0.114, "mean_absolute_difference_as_percent_of_the_mean_size": 6.3, "mean_absolute_difference_in_changes_between_members_as_percent_of_their_mean_size": 11.6}, "RPBE against r²SCAN": {"on_each_member's_sign": {"agree": 5, "disagree": 0}, "on_each_pair's_order": {"agree": 10, "disagree": 0}, "mean_difference": 0.024, "mean_absolute_difference_as_percent_of_the_mean_size": 5.6, "mean_absolute_difference_in_changes_between_members_as_percent_of_their_mean_size": 10.9}}}]}